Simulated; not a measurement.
{"reaction": "AlF3(NHMe2) → AlF3 + HNMe2", "what": "Loss of NHMe2 from (dimethylamine)trifluoroaluminium as a neutral molecule, in the gas", "ligands": {"NHMe2": "dimethylamine"}, "about": "Each species is calculated as one uncharged molecule in vacuum, in its lowest form found, whatever its form in a real solid, liquid or vapour. Molecules are chosen to fill series, and some have never been made.", "series": ["Loss of NHMe2 from MF3(NHMe2) as a neutral molecule, in the gas", "Loss of L from AlF3L as a neutral molecule, in the gas", "Loss of NHMe2 from Al(NHMe2)Z3 as a neutral molecule, in the gas"], "method": {"program": "The DFT code, in Gaussian basis sets, with all electrons and scalar relativity (X2C).", "structures": "Shapes, conformers and spins were searched with the learned potential OrbMol-v2. The lowest few of each spin were then relaxed in PBE0-D3(BJ), which also gave the harmonic vibrations. That used x2c-TZVPPall on C and H, and the energies' basis on other atoms.", "energies": "Single points on those structures, each with a search for lower electronic states, in x2c-TZVPPall (quadruple zeta from K on) with added diffuse functions, and with no counterpoise correction. Open shells are unrestricted, and so is a singlet where that lowers it. Each species has the spin that is lowest in ωB97M-V, which is the main method. ωB97M(2) is a double hybrid.", "CCSD(T)": "On restricted Hartree–Fock orbitals, in x2c-TZVPPall, plus MP2's change on going to x2c-QZVPPall with added diffuse functions. Hf to Hg instead have cc-pwCVTZ-PP and cc-pwCVQZ-PP, with core potentials. The valence is correlated, with any shells just under it, and the rest is frozen. It isn't extrapolated to a complete basis.", "thermal_terms": "An ideal gas at 1 bar, of rigid rotors with PBE0-D3(BJ)'s unscaled harmonic vibrations. The entropy of modes under about 100 cm⁻¹ is damped by Grimme's formula. Only one conformer counts, so entropies and free energies of floppy molecules are rough. All the methods share these terms, and the spin–orbit shift.", "charges_and_bond_orders": "Intrinsic charges and spin populations come from the DFT code's own form of intrinsic atomic orbitals, and bond orders are Wiberg–Mayer indices in similar orbitals.", "spin_orbit_coupling": "Only degenerate radicals' first-order lowering is counted, from their PBE0 orbitals, or for a free atom from the DFT code's built-in PBE atom."}, "check_against_measurements": "On 25 measured binding enthalpies of neutral ligands (mostly CO on transition metals, and amines and ethers on group 13), ωB97M-V is off by a mean of 13 kJ/mol (12%), and misses the marks that were set beforehand. Its changes between like molecules are 52% off, and 23 of the 27 clear ones have the right sign. The other methods' mean errors are PBE0-D3(BJ) 14% (a miss), r²SCAN-D4 17% (a miss), ωB97M(2) 27% (a miss), CCSD(T) 9.9% on 18. CCSD(T)'s leaves out 2 cases with a free Cu atom or opposed spins, withheld by a rule made after this check showed that such values can be far off.", "check_of_the_search": "Of 139 random reactions that were searched again, with 2.5 times the effort and other random starts, 0 of 263 species and 2 of 32 saddles came out over 4 kJ/mol lower. The largest fall in a barrier was 41 kJ/mol (13%). The reaction enthalpies moved by a mean of 0.1 kJ/mol (0.04%). That leaves out 1 whose repeat hadn't ended.", "products_less_reactants": {"enthalpy_at_298_K_kJ_per_mol": {"ωB97M-V": 187.5, "PBE0-D3(BJ)": 186.8, "r²SCAN-D4": 190.8, "ωB97M(2)": 188.0, "CCSD(T)": 187.6}, "agreement": "The 5 values agree on its sign. They span 4 kJ/mol, or 2% of ωB97M-V's.", "its_parts_kJ_per_mol": {"ωB97M-V electronic energy": 197.3, "spin–orbit shift": 0.0, "PBE0-D3(BJ) zero-point energy": -10.7, "heating to 298 K": 0.9}, "PBE0-D3(BJ)_entropy_at_298_K_J_per_mol_K": 158, "ωB97M-V_Gibbs_energy_at_1_bar_kJ_per_mol": {"298 K": 140, "500 K": 107, "700 K": 75}, "D3(BJ)_dispersion's_part_of_PBE0's_value_kJ_per_mol": 11.4}, "the_broken_bond_in_PBE0-D3(BJ)": {"ligand": "NHMe2", "distances_Å": {"Al–N": 1.98}, "bond_order": 0.4, "relaxed_force_constant_N_per_m": 161, "ligand's_intrinsic_charge_e": 0.27, "ligand's_Bader_charge_e": 0.06, "electronic_energy_to_part_the_unrelaxed_fragments_kJ_per_mol": 234, "their_relaxation_afterwards_kJ_per_mol": {"the rest": -33, "the ligand": -4}}, "ceilings_on_the_rate": {"method": "A rough ceiling, as no path was searched: the equilibrium constant, times the rate at which the two products would rejoin if every collision of hard spheres 5 Å across did so, and at most kT/h. A barrier to rejoining, a change of spin or the need to line up makes the real rate lower, perhaps by powers of ten. It's the forward rate alone, in the high-pressure limit, so a small molecule at a reactor's pressure can be far slower, and a surface far faster. The rates aren't checked against measurements, and an error of 10 kJ/mol changes one 8-fold at 300 °C. The methods share their entropies, whose error can be tenfold too, and isn't in the spread.", "200 °C": {"log10_of_the_rate_per_s": {"ωB97M-V": -2.5, "PBE0-D3(BJ)": -2.4, "r²SCAN-D4": -2.8, "ωB97M(2)": -2.5, "CCSD(T)": -2.5}, "spread_across_methods_in_powers_of_ten": 0.4, "in_ωB97M-V": {"set_by": "the products' parting", "ΔH_kJ_per_mol": 185, "log10_of_the_prefactor_of_exp(−ΔH/RT)_per_s": 18.0}}, "300 °C": {"log10_of_the_rate_per_s": {"ωB97M-V": 1.1, "PBE0-D3(BJ)": 1.2, "r²SCAN-D4": 0.8, "ωB97M(2)": 1.1, "CCSD(T)": 1.1}, "spread_across_methods_in_powers_of_ten": 0.4, "in_ωB97M-V": {"set_by": "the products' parting", "ΔH_kJ_per_mol": 184, "log10_of_the_prefactor_of_exp(−ΔH/RT)_per_s": 17.9}}, "400 °C": {"log10_of_the_rate_per_s": {"ωB97M-V": 3.6, "PBE0-D3(BJ)": 3.7, "r²SCAN-D4": 3.4, "ωB97M(2)": 3.6, "CCSD(T)": 3.6}, "spread_across_methods_in_powers_of_ten": 0.3, "in_ωB97M-V": {"set_by": "the products' parting", "ΔH_kJ_per_mol": 183, "log10_of_the_prefactor_of_exp(−ΔH/RT)_per_s": 17.8}}}, "species": [{"species": "AlF3(NHMe2)", "name": "(dimethylamine)trifluoroaluminium", "formula": "C2H7AlF3N", "spin": "singlet", "starts_relaxed": {"by the learned potential": 32, "by DFT, until clearly higher": 1}, "in_PBE0-D3(BJ)": {"bonds_to_the_centre": [{"ligand": "F", "count": 3, "distances_Å": {"Al–F": 1.66}, "bond_order": 0.6, "relaxed_force_constant_N_per_m": 419, "ligand's_intrinsic_charge_e": -0.63}, {"ligand": "NHMe2", "count": 1, "distances_Å": {"Al–N": 1.98}, "bond_order": 0.4, "relaxed_force_constant_N_per_m": 161, "ligand's_intrinsic_charge_e": 0.27}], "angles_degrees": {"F–Al–F": [116], "F–Al–N": [101]}, "centre's_charge_e": {"intrinsic": 1.62, "Bader": 2.56}, "dipole_moment_D": 6.37, "highest_filled_level_eV": -9.85, "orbital_gap_eV": 9.16, "zero_point_energy_kJ_per_mol": 274.1, "entropy_at_298_K_J_per_mol_K": 391, "strongest_harmonic_infrared_bands_[cm⁻¹,km/mol]": [[343, 77], [519, 59], [669, 70], [867, 310], [1045, 82]], "atoms_Å": "Al 0.000 0.000 0.000; F 1.340 0.974 -0.114; F -0.704 -0.111 1.499; F -1.033 0.015 -1.298; C 1.759 -2.051 0.932; N 0.828 -1.790 -0.179; C 1.479 -1.937 -1.492; H 2.545 -1.297 0.909; H 2.207 -3.042 0.842; H 1.223 -1.969 1.876; H 0.069 -2.464 -0.123; H 0.743 -1.774 -2.277; H 1.925 -2.928 -1.598; H 2.258 -1.180 -1.578"}}, {"species": "AlF3", "name": "aluminium trifluoride", "formula": "AlF3", "spin": "singlet", "starts_relaxed": {"by the learned potential": 16, "by DFT, until clearly higher": 3}, "in_PBE0-D3(BJ)": {"bonds_to_the_centre": [{"ligand": "F", "count": 3, "distances_Å": {"Al–F": 1.629}, "bond_order": 0.67, "relaxed_force_constant_N_per_m": 509, "ligand's_intrinsic_charge_e": -0.6}], "angles_degrees": {"F–Al–F": [120]}, "centre's_charge_e": {"intrinsic": 1.81, "Bader": 2.57}, "dipole_moment_D": 0.0, "highest_filled_level_eV": -11.77, "orbital_gap_eV": 10.07, "zero_point_energy_kJ_per_mol": 20.3, "entropy_at_298_K_J_per_mol_K": 278, "strongest_harmonic_infrared_bands_[cm⁻¹,km/mol]": [[246, 67], [298, 140], [957, 382]], "atoms_Å": "Al 0.000 0.000 0.000; F 0.322 0.973 -1.266; F 1.155 -0.307 1.106; F -1.477 -0.667 0.160"}}, {"species": "HNMe2", "name": "dimethylamine", "formula": "C2H7N", "smiles": "CNC", "spin": "singlet"}], "run_times": ["search over shapes, conformers and spins, with the learned potential OrbMol-v2, 3 runs (4 to 14 atoms): 16 to 47 s each on 4 vCPUs (AMD EPYC, Intel Xeon).", "PBE0-D3(BJ) relaxations and vibrations, in the DFT code, 3 runs (4 to 14 atoms): 17 to 93 s each on 4 vCPUs (AMD EPYC).", "single points in four functionals, with PBE0's charges and bond orders, in the DFT code, 3 runs (4 to 14 atoms): 12 to 75 s each on 4 vCPUs (AMD EPYC).", "CCSD(T) in a triple-zeta basis, and MP2 in a quadruple-zeta one, in the DFT code (14 atoms): 94 s on 16 vCPUs (AMD EPYC).", "CCSD(T) in a triple-zeta basis, and MP2 in a quadruple-zeta one, in the DFT code (4 atoms): 7 s on 4 vCPUs (AMD EPYC).", "CCSD(T) in a triple-zeta basis, and MP2 in a quadruple-zeta one, in the DFT code (10 atoms): 11 s on 8 vCPUs (AMD EPYC).", "PBE0-D3(BJ) single points of the two unrelaxed fragments, in the DFT code (4 atoms): 9 s on 4 vCPUs (AMD EPYC)."]}